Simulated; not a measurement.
{"formula": "ScGa3", "space_group": "P6_3/mmc", "property": "orbital make-up of the electronic states", "method": {"name": "r²SCAN, with Löwdin's projections of the states", "program": "our DFT code", "known_error": "In our tests on 61 crystals, our DFT code and VASP agreed within 0.05 eV on a centre and 1 point on a share nine times in ten, but another choice of orbitals often changes a share by 10 to 60% of itself, and typically moves a centre by 0.1 eV, or by 0.3 for an early metal's d and 0.7 for a metal's p."}, "notes": ["Our DFT code projects the states on free atoms' orbitals, made orthogonal by Löwdin's method, and our own script averages over energy, so counts and shares are approximate.", "A shell's centre is the mean energy of the middle 80% of its filled states, over all its element's atoms, and its marks are the means around their 10% and 90% points. Its count includes its share of the bonds, so a formally empty shell has one too.", "Energies are from the Fermi level, and states are counted down to −17 eV. A shell may have gaps between its marks, so its centre is a mean and needn't be a level. Weight in a distant band can pull a mark far out, and the centre too.", "Densities of states are of both spins, and are converged to about 5%, except beside narrow peaks and in dips. Those at the Fermi level are averaged over about 0.1 eV, so beside a steep edge they take in its tail.", "The rest of the states lies in shells that aren't named, such as most elements' outer s, or in no orbital, as between the atoms. Most metals' empty p shells aren't projected on, so their neighbours' counts and shares take in part of that weight.", "The d shell of Sc is wide enough to take in part of the neighbours' states, so its weight in the filled states and at the Fermi level can be too high."], "structure": {"cell": {"a": 5.956, "c": 4.463}, "sites": [["Sc", "2c", "1/3", "2/3", 0.25], ["Ga", "6h", 0.8462, 0.6924, 0.25]], "relaxed_in": "r²SCAN", "starting_structure": "a calculated one from the Alexandria database"}, "values": {"filled_shells": {"Sc 3d": {"electrons_per_atom": 2.0, "centre_eV": -2.19, "lower_mark_eV": -6.0, "upper_mark_eV": -0.4}, "Ga 4s": {"electrons_per_atom": 1.1, "centre_eV": -6.32, "lower_mark_eV": -10.6, "upper_mark_eV": -1.8}, "Ga 4p": {"electrons_per_atom": 2.1, "centre_eV": -3.92, "lower_mark_eV": -9.0, "upper_mark_eV": -0.9}}, "states_at_the_fermi_level_per_eV_per_atom": 0.31, "mean_states_per_eV_per_atom_in_ranges_from_the_fermi_level": {"−1.5 to 0 eV": 0.41, "−0.3 to 0 eV": 0.35, "0 to 0.3 eV": 0.31, "0 to 1.5 eV": 0.43}, "shares_at_the_fermi_level_percent": {"Ga 4p": 44, "Sc 3d": 42, "Ga 4s": 10, "the rest": 4}, "states_at_the_fermi_level_per_eV_per_atom_of_its_element": {"Sc 3d": 0.51, "Ga 4s": 0.043, "Ga 4p": 0.18}}, "ground_state": {"method": "r²SCAN", "program": "our DFT code", "energy_above_hull_meV_per_atom": 48, "magnetic_order": "none"}, "notes_on_the_results": {"notes": ["Within 1.5 eV of the Fermi level the density of states, per eV and atom and averaged over about 0.1 eV, is highest (0.85) at the upper end of that range. Within 1.5 eV of the Fermi level it is lowest (0.16) at +0.60 eV.", "The remaining notes are on the crystal's structure and ground state.", "The crystal lies 48 meV per atom above another structure of this formula, a measured one (COD 1523115) in space group Pm-3m."]}, "run_times": {"this_property": ["Our DFT code, r²SCAN single point with density of states (8 atoms, 392 k-points, 2,535-point k-mesh for the density of states): 17 s on 4 vCPUs (AMD EPYC)."]}}